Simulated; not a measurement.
{"formula": "NaGaPH", "space_group": "P3m1", "property": "spin–orbit splittings at the band edges", "method": {"name": "r²SCAN with spin–orbit coupling", "program": "dft", "known_error": "In our tests on 11 semiconductors with no atom heavier than tellurium, r²SCAN's split-off energies were typically 5% under the measured ones (in Carrier and Wei, arXiv:cond-mat/0403409), while its gaps are usually too narrow, and its spin splittings have had only one test against measurement (Sakano et al., arXiv:1205.3005)."}, "notes": ["The bands, and so the gap, were made self-consistent with spin–orbit coupling, with no atom moved.", "Coordinates of k are in the reciprocal axes of the conventional cell.", "The remaining notes are on the crystal's structure and ground state.", "The gap in r²SCAN is typically 20 to 30% too narrow, by our tests."], "caution": "The crystal's structure or ground state is in some doubt; see the notes after the results.", "structure": {"cell": {"a": 3.818, "c": 5.474}, "sites": [["Na", "1a", 0, 0, 0], ["Ga", "1b", "1/3", "2/3", 0.479], ["P", "1c", "2/3", "1/3", 0.6301], ["H", "1b", "1/3", "2/3", 0.1792]], "relaxed_in": "r²SCAN", "starting_structure": "a calculated one, made by putting other elements into a structure from the Materials Project or the Crystallography Open Database and relaxing it with the learned potential PET-OMat"}, "values": {"r²SCAN_gap_without_the_coupling_eV": 2.25, "r²SCAN_gap_with_the_coupling_eV": 2.22, "valence_top_at": "A", "conduction_bottom_at": "near k = (0.42, 0, 0.15)", "valence_split_off_energy_eV": 0.085, "valence_spin_splitting_meV": 0, "valence_spin_splitting_coefficient_α_eV_Å": "under 0.05", "conduction_spin_splitting_meV": 3}, "ground_state": {"method": "r²SCAN", "program": "dft", "energy_above_hull_meV_per_atom": 16, "magnetic_order": "none"}, "notes_on_the_results": {"notes": ["Without the coupling, the valence edge at A has three levels within 166 meV. With it, the second pair of levels there lies 57 meV lower than the first, and the third 202 meV lower. That fits one threefold level which the crystal field has split, with a split-off energy of 85 meV, though the levels' orbitals weren't examined.", "Without the coupling, the conduction edge isn't a threefold level that lies clear of the other bands, so it gets no split-off energy.", "Spins at the valence edge: the band's two branches lie within 1 meV of each other. Near A they have no splitting that is linear in k, or one with a coefficient under 0.05 eV Å.", "Spins at the conduction edge: the band's two branches lie 2.6 meV apart. The edge is a valley away from the k-points at which time reversal makes them meet, so it has no linear coefficient. Of such points the band comes nearest to the edge at M, 292 meV higher, near which its branches part by 2αk, with α of 0.05 eV Å along [0 1 0] and next to nothing across it.", "The remaining notes are on the crystal's structure and ground state.", "The crystal lies 16 meV per atom above another structure of this formula, one from Alexandria in space group P6_3mc."]}, "run_times": {"this_property": ["r²SCAN+SOC single point with band energies (4 atoms, 144 k-points, with a search for the band edges over many further k-points): 9 s on 4 vCPUs (AMD EPYC)."]}}